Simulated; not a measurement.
{"formula": "C16H10Cl4O6Zn", "space_group": "P-1", "property": "band gap", "method": {"name": "HSE06, without phonons or spin–orbit coupling, but for the values that name the coupling", "program": "dft", "known_error": "In our tests on crystals other than halides to which it gave 4 to 6 eV, HSE06 missed 14 measured band gaps by 0.4 eV on average, nearly always too narrow, and 28 edges of absorption by as much, either way."}, "notes": ["Coordinates of k are in the reciprocal axes of the conventional cell."], "structure": {"cell": {"a": 4.666, "b": 10.249, "c": 18.537, "alpha": 80.19, "beta": 90.49, "gamma": 83.2}, "sites": [["Zn", "2i", 0.1704, 0.0373, 0.4127], ["H", "2i", 0.1682, 0.6113, 0.9017], ["H", "2i", 0.1877, 0.6021, 0.4598], ["H", "2i", 0.2365, 0.3355, 0.2662], ["H", "2i", 0.3412, 0.063, 0.0252], ["H", "2i", 0.3099, 0.3247, 0.8016], ["H", "2i", 0.39, 0.7678, 0.8109], ["H", "2i", 0.3754, 0.0814, 0.2372], ["H", "2i", 0.425, 0.9129, 0.2777], ["H", "2i", 0.4993, 0.6251, 0.5091], ["H", "2i", 0.4541, 0.3063, 0.3895], ["C", "2i", 0.0532, 0.0107, 0.112], ["C", "2i", 0.1039, 0.7172, 0.8974], ["C", "2i", 0.1007, 0.2354, 0.0567], ["C", "2i", 0.1392, 0.7733, 0.5099], ["C", "2i", 0.1555, 0.9438, 0.8411], ["C", "2i", 0.1811, 0.0994, 0.0611], ["C", "2i", 0.2299, 0.8069, 0.8461], ["C", "2i", 0.2426, 0.4218, 0.6897], ["C", "2i", 0.2638, 0.6295, 0.5104], ["C", "2i", 0.3016, 0.5265, 0.635], ["C", "2i", 0.3, 0.97, 0.6756], ["C", "2i", 0.3593, 0.4063, 0.7601], ["C", "2i", 0.3881, 0.4017, 0.2784], ["C", "2i", 0.4596, 0.0014, 0.7411], ["C", "2i", 0.4562, 0.5042, 0.2248], ["C", "2i", 0.489, 0.6138, 0.6517], ["O", "2i", 0.0304, 0.9717, 0.6787], ["O", "2i", 0.0623, 0.2019, 0.4479], ["O", "2i", 0.1734, 0.5353, 0.5678], ["O", "2i", 0.2517, 0.8564, 0.4645], ["O", "2i", 0.2729, 0.0394, 0.795], ["O", "2i", 0.435, 0.9455, 0.6197], ["Cl", "2i", 0.0276, 0.3059, 0.669], ["Cl", "2i", 0.1517, 0.8416, 0.1178], ["Cl", "2i", 0.2622, 0.3445, 0.9925], ["Cl", "2i", 0.3036, 0.5222, 0.1378]], "relaxed_in": "r²SCAN+rVV10", "starting_structure": "a measured one from the Crystallography Open Database"}, "values": {"band_gap_eV": 4.28, "gap_type": "direct", "valence_top_at": "zone-boundary point k = (0.5, 0.5, 0.5)", "conduction_bottom_at": "zone-boundary point k = (0.5, 0.5, 0.5)", "least_direct_gap_eV": 4.28, "band_gap_with_spin_orbit_eV": 4.28}, "ground_state": {"method": "r²SCAN+rVV10", "program": "dft", "energy_above_hull_meV_per_atom": 284, "band_gap_eV": 3.42, "magnetic_order": "none"}, "notes_on_the_results": {"notes": ["The valence bands are as high at the zone-boundary point k = (0.5, 0, −0.5), to within 0.01 eV.", "Spin–orbit coupling doesn't change the gap in r²SCAN on this structure, and so is taken not to change HSE06's.", "The remaining notes are on the crystal's structure and ground state.", "Its volume ends 5% smaller than in the measured structure from which it began. The calculation leaves out thermal and zero-point expansion."]}, "run_times": {"this_property": ["HSE06 single point with band energies (74 atoms, 8 k-points, bands at 4 k-points): 33 s on 32 vCPUs (AMD EPYC).", "r²SCAN single point, 2 runs (74 atoms): 9 s (12 k-points) and 27 s (48 k-points) on 16 vCPUs (AMD EPYC).", "r²SCAN single point with band energies, 2 runs (74 atoms, 12 k-points): 23 s (bands at 36 k-points) and 23 s (bands at 22 k-points) on 16 vCPUs (AMD EPYC).", "r²SCAN+SOC single point with band energies (74 atoms, 12 k-points, with a search for the band edges over many further k-points): 39 s on 16 vCPUs (AMD EPYC).", "Together these used 50 vCPU-minutes.", "Of these, the runs added for a study of the band edges with spin–orbit coupling (methods run: r²SCAN, r²SCAN+SOC) used 32 vCPU-minutes.", "A calculation may also rest on runs that weren't added for it."]}}